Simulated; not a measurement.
{"formula": "GaGe4V20S40", "space_group": "I-4", "property": "magnetic ground state among collinear orders", "method": {"name": "r²SCAN", "program": "dft", "known_error": "On insulators without a U in our tests, it told rightly whether a magnet has a net moment or is an antiferromagnet in 124 of 135, missed measured ordered moments by 0.4 μB on average, and gave an order to 9 of 22 that really have none. Its competing phases and elements may have used any of our builds. Put on one zero, their energies agreed within 0.13 meV per atom in nine of ten, but about one magnetic run in fifty ended in another state."}, "notes": ["The moments are spins alone, and a site's is that within a sphere whose radius is about 0.4 of its atom's shortest bond.", "A label such as V1 counts that element's sites, in the structure's order."], "caution": "Some of these results are doubtful; see the notes after them.", "values": {"magnetic_order": "ferrimagnetic", "kind_of_order_is_decided_in_this_method": false, "net_moment_μB_per_formula_unit": 5.0, "magnetisation_T": 0.05, "site_moments_μB": {"V1": -1.41, "V2": 1.15, "V3": -1.33, "V4": 1.36, "V5": 1.39, "S1": 0.05, "S4": 0.05, "S5": -0.1, "S8": -0.04, "S9": -0.03, "S10": -0.05}, "list_of_orders": [{"order": "spins opposed in none of the V4–V5 pairs at 2.94 Å, none of the V1–V3 pairs at 2.94 Å, all of the V3–V5 pairs at 2.99 Å, half of the V1–V4 pairs at 3.88 Å and half of the V4–V5 pairs at 3.91 Å", "energy_meV_per_magnetic_atom": -61}, {"order": "the ground state's order (spins opposed in none of the V4–V5 pairs at 2.94 Å, none of the V1–V3 pairs at 2.94 Å, all of the V3–V5 pairs at 2.99 Å, all of the V1–V4 pairs at 3.88 Å and none of the V4–V5 pairs at 3.91 Å)", "energy_meV_per_magnetic_atom": -61}, {"order": "spins opposed in none of the V4–V5 pairs at 2.94 Å, none of the V1–V3 pairs at 2.94 Å, all of the V3–V5 pairs at 2.99 Å, all of the V1–V4 pairs at 3.88 Å and all of the V4–V5 pairs at 3.91 Å", "energy_meV_per_magnetic_atom": -57}, {"order": "parallel spins", "energy_meV_per_magnetic_atom": 0}]}, "structure": {"cell": {"a": 15.483, "c": 9.738}, "sites": [["Ga", "2a", 0, 0, 0], ["Ge", "8g", 0.0982, 0.2995, 0.5001], ["V", "8g", 0.0108, 0.2576, 0.1074], ["V", "8g", 0.0418, 0.9171, 0.395], ["V", "8g", 0.0546, 0.3848, 0.8941], ["V", "8g", 0.1448, 0.2129, 0.8934], ["V", "8g", 0.1594, 0.6871, 0.394], ["S", "8g", 0.0019, 0.7508, 0.8744], ["S", "8g", 0.0089, 0.7557, 0.3679], ["S", "8g", 0.0454, 0.4071, 0.6341], ["S", "8g", 0.0487, 0.4001, 0.1265], ["S", "8g", 0.0516, 0.8979, 0.6288], ["S", "8g", 0.0544, 0.8924, 0.1389], ["S", "8g", 0.1478, 0.7053, 0.1338], ["S", "8g", 0.1509, 0.7004, 0.6275], ["S", "8g", 0.152, 0.1915, 0.6322], ["S", "8g", 0.1507, 0.1985, 0.1255]], "relaxed_in": "r²SCAN", "starting_structure": "a calculated one from the Materials Project"}, "ground_state": {"method": "r²SCAN", "program": "dft", "energy_above_hull_meV_per_atom": 3}, "notes_on_the_results": {"notes": ["By their coarse meshes of k-points, the list's energies can be several meV off.", "The magnetic order is undecided, since the lowest states are too close to rank with confidence. One of them has opposed spins and no net moment, and the values are for another. Spins are parallel out to 2.94 Å, and opposed in all of the V3–V5 pairs at 2.99 Å and in all of the V3–V4 pairs at 3.00 Å.", "No state is clearly lower than this one, of those found from 60 collinear starts. The list's distances and energies, per V, are from rougher runs with fewer k-points, on one structure close to the final one. With the two compared states relaxed and with the full k-points, this state lies 33 meV per V below parallel spins. The list leaves out further states, from −31 up. In the list, the state at 0 is a metal.", "Without a U, the gap in r²SCAN of a compound with moments on an open d shell can be several times too narrow."]}}